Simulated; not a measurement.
{"formula": "Ti6RhZn5", "space_group": "Immm", "property": "magnetic ground state among collinear orders", "method": {"name": "r²SCAN", "program": "dft", "known_error": "On metals with no moment on V to Ni or in an f shell in our tests, it told rightly whether a magnet has a net moment or is an antiferromagnet in 4 of 7, gave moments to 7 of 18 that have no magnetic order, and made weak magnets' moments several times too large. Its competing phases and elements may have used any of our builds. Put on one zero, their energies agreed within 0.13 meV per atom in nine of ten, but about one magnetic run in fifty ended in another state."}, "notes": ["The moments are spins alone, and a site's is that within a sphere whose radius is about 0.4 of its atom's shortest bond.", "A label such as Ti1 counts that element's sites, in the structure's order."], "caution": "Some of these results are doubtful; see the notes after them.", "structure": {"cell": {"a": 4.379, "b": 6.329, "c": 13.184}, "sites": [["Ti", "4g", 0, 0.2466, 0], ["Ti", "8l", 0, 0.2514, 0.3335], ["Rh", "2b", 0, 0.5, 0.5], ["Zn", "2c", 0.5, 0.5, 0], ["Zn", "4i", 0, 0, 0.1676], ["Zn", "4j", 0.5, 0, 0.3334]], "relaxed_in": "r²SCAN", "starting_structure": "a calculated one from the Alexandria database"}, "values": {"magnetic_order": "antiferromagnetic", "kind_of_order_is_decided_in_this_method": true, "net_moment_μB_per_formula_unit": 0.0, "site_moments_μB": {"Ti1": [0.43, -0.43], "Ti2": [0.49, -0.49]}, "list_of_orders": [{"order": "the ground state's order (spins opposed in all of the Ti1–Ti1 pairs at 3.09 Å, none of the Ti1–Ti2 pairs at 3.11 Å, all of the Ti2–Ti2 pairs at 3.11 Å, 1/3 at 3.13 Å, all of the Ti1–Ti1 pairs at 3.15 Å, all of the Ti1–Ti2 pairs at 4.39 Å and 2/3 at 4.42 Å)", "energy_meV_per_magnetic_atom": -5.9}, {"order": "spins opposed in none of the Ti1–Ti1 pairs at 3.09 Å, half of the Ti1–Ti2 pairs at 3.11 Å, none of the Ti2–Ti2 pairs at 3.11 Å, 1/3 at 3.13 Å, none of the Ti1–Ti1 pairs at 3.15 Å, half of the Ti1–Ti2 pairs at 4.39 Å and 2/3 at 4.42 Å", "energy_meV_per_magnetic_atom": -5.5}, {"order": "spins opposed in none of the Ti1–Ti1 pairs at 3.09 Å, half of the Ti1–Ti2 pairs at 3.11 Å, none of the Ti2–Ti2 pairs at 3.11 Å, 1/3 at 3.13 Å, none of the Ti1–Ti1 pairs at 3.15 Å, half of the Ti1–Ti2 pairs at 4.39 Å and 1/3 at 4.42 Å", "energy_meV_per_magnetic_atom": -4.6}, {"order": "no moments", "energy_meV_per_magnetic_atom": 0}]}, "ground_state": {"method": "r²SCAN", "program": "dft", "energy_above_hull_meV_per_atom": 63}, "notes_on_the_results": {"notes": ["By their coarse meshes of k-points, the list's energies can be several meV off.", "Spins are parallel out to 3.11 Å, and opposed in all of the Ti1–Ti1 pairs at 3.12 Å and in all of the Ti2–Ti2 pairs at 3.15 Å. The spins form alternating (010) layers, 3.2 Å apart. Only some starts reach its moments, and DFT often gives such a metal moments that the real one lacks, so this one's may not be real.", "This is the lowest state found from 29 collinear starts. The list's distances and energies, per Ti, are from rougher runs with fewer k-points, on the structure relaxed from parallel spins. With the two compared states relaxed and with the full k-points, this state lies 7.1 meV per Ti below the state without moments. The list leaves out further states, from −1.8 up."]}}